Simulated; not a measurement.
{"formula": "Ti3CO2", "space_group": "Fddd", "property": "electric field gradients and quadrupole couplings", "method": {"name": "r²SCAN", "program": "dft", "known_error": "In our tests on 74 crystals, 83 quadrupole couplings of various elements lay typically 10% from the measured ones, and within 25% four times in five, though small ones can be far off."}, "notes": ["The gradients are for atoms at rest. Vzz is the tensor's principal value of largest size. A coupling is the size of eQVzz/h, for the isotope's tabulated quadrupole moment Q (Stone, IAEA, INDC(NDS)-0833, 2021). A site's number counts its element's sites in the structure's order."], "caution": "Some of these results are doubtful; see the notes after them.", "values": {"sites": {"Ti1": {"Vzz_1e21_V_per_m2": 5.12, "asymmetry": 0.38, "Vzz_axis": "along b (towards a neighbouring O)", "isotope": "49Ti", "quadrupole_coupling_size_MHz": 30.6, "highest_NQR_line_MHz": 6.46}, "Ti2": {"Vzz_1e21_V_per_m2": 5.06, "asymmetry": 0.37, "Vzz_axis": "towards a neighbouring O", "isotope": "49Ti", "quadrupole_coupling_size_MHz": 30.2, "highest_NQR_line_MHz": 6.38}, "C": {"Vzz_1e21_V_per_m2": 0.19, "asymmetry": 0.27}, "O1": {"Vzz_1e21_V_per_m2": 0.68, "asymmetry": 0.15, "isotope": "17O", "quadrupole_coupling_size_MHz": 0.42, "highest_NQR_line_MHz": 0.126}, "O2": {"Vzz_1e21_V_per_m2": 0.08, "asymmetry": 0.32, "isotope": "17O", "quadrupole_coupling_size_MHz": 0.052, "highest_NQR_line_MHz": 0.015}}}, "structure": {"origin_choice": 2, "cell": {"a": 6.103, "b": 8.594, "c": 18.168}, "sites": [["Ti", "16e", 0.3524, 0.125, 0.125], ["Ti", "32h", 0.114, 0.3645, 0.2117], ["C", "16g", 0.125, 0.125, 0.0414], ["O", "16g", 0.125, 0.125, 0.376], ["O", "16g", 0.125, 0.125, 0.5431]], "relaxed_in": "r²SCAN", "starting_structure": "a calculated one from the Alexandria database"}, "ground_state": {"method": "r²SCAN", "program": "dft", "energy_above_hull_meV_per_atom": 51, "magnetic_order": "none"}, "notes_on_the_results": {"notes": ["At C, O1 and O2, a coarser mesh of k-points may change the gradient by up to a quarter, or by 0.04 × 10²¹ V/m² where it is small."]}, "run_times": {"this_property": ["r²SCAN single point with electric field gradients, 2 runs (24 atoms): 18 s (384 k-points) and 22 s (864 k-points) on 16 vCPUs (AMD EPYC)."]}}